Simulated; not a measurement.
{"fragment": "BN", "formula": "BN", "face": "Ir(211)", "about": "Part of a survey of atoms and small clusters of C, B, Si and P, some with N or O, which a precursor or co-reactant might leave in the thermal atomic layer deposition of Ir on itself. The slab was cut from the crystal at rev-vdW-DF2's lattice (a = 3.859 Å), and is 8.5 Å thick, with its lowest 50% of atoms held. It has (111) terraces three atoms wide, between (100) steps. In rev-vdW-DF2's tests of this slab with Cl, CO and an adatom, a finer k-mesh than the energies' moved an energy of adsorption by up to 0.008 eV (0.4%), a wider cell (where the site was the same) by 0.009 eV (0.5%), and more held layers by 0.02 eV (1.2%), where the percentages are of those energies' mean size.", "method": "Plane-wave PAW DFT. rev-vdW-DF2 made the structures and vibrations, from starts that learned potentials proposed, and r²SCAN+rVV10, optB88-vdW and RPBE are single points on those structures. optB88-vdW is close kin to rev-vdW-DF2, so their agreement shows little, and RPBE has no dispersion, so it binds large fragments too weakly. A star marks what is adsorbed. Each fragment is alone in its cell on a clean face, where a film that grows is crowded and rough. Energies are electronic, with no zero-point energy unless they say so. The slab is Ir72, with its lowest 36 atoms held, in a cell of 1.09 nm² by 22.5 Å, with a dipole correction. Its k-mesh is 2×2 shifted for structures and 3×3 shifted for energies, which are extrapolated from a Gaussian smearing of 0.2 eV. Each energy had a search for lower electronic states. rev-vdW-DF2's also tested for a magnet, and the other methods have spin only where it found one. Free molecules and solids were relaxed in rev-vdW-DF2 too, in cells and meshes of their own, and each method has one cutoff for them and the slab. Atoms count as bonded within 1.22 times the sum of their covalent radii plus 0.1 Å, and hollows of different stacking aren't told apart. Wavenumbers are with the slab held still, so by the reduced mass the stretch of a bond to one of its atoms is too low, by up to about half where that atom is much the lighter.", "search": "The learned potential PET-MAD relaxed 40 starts, which were made by docking it at random sites. It then tried 16 changes to the lowest. Another learned potential relaxed 48 more starts. DFT relaxed 3 of the proposed structures.", "known_errors": ["Against 9 binding energies of H, O and small molecules on Ru, Rh and Ir, derived from measurements, the mean absolute error was 0.33 eV (29% of the mean size) in rev-vdW-DF2, 0.49 (43%) in r²SCAN+rVV10, 0.33 (29%) in optB88-vdW and 0.29 (25%) in RPBE. In rev-vdW-DF2, all of them were too strong. RPBE's error is mostly that of NH₃ and two alkanes, which it binds too weakly or not at all. In rev-vdW-DF2, 7 differences between them of over 0.2 eV (0.61 on average) were 25% off, and 100% had the right sign. So rev-vdW-DF2 missed our pass mark (0.2 eV and 25%, with differences under 50% off and 85% right in sign). Trends between faces are barely tested. No measured case had a halogen, a precursor or a large ligand, or was on Mo or a compound.", "No measured case had B, Si, P, a bare cluster or a C–C scission, and the error in an energy of formation grows with each atom.", "A random 75 early fragments were searched again, about three times as hard and from another seed. In rev-vdW-DF2 that found a state over 0.1 eV lower (3% of a mean formation energy) in 6 of them, by at most 0.8 eV. The larger ones among them had had about 50 to 65 starts on PET-MAD, where later ones have 112."], "formation_energy_eV": {"reaction": "BH3(g) + NH3(g) → BN* + 3 H2(g)", "rev-vdW-DF2": -2.01, "r²SCAN+rVV10": -2.1, "optB88-vdW": -1.85, "RPBE": -1.33, "range": "0.77 eV, 42% of their mean size (0.25 eV without RPBE)", "signs": "agree"}, "in_rev-vdW-DF2": {"bonded": "B to 3 Ir; N to 2 Ir", "bonds_to_the_slab_Å": {"B1–Ir(s)": [2.16, 2.16, 2.16], "N2–Ir(s)": [2.0, 2.0]}, "own_bonds_Å": {"B1–N2": 1.44}, "bader_charge_e": -0.33, "bader_charges_e": {"B1": 0.98, "N2": -1.31}, "work_function_eV": {"clean": 5.53, "with_it": 5.59}, "d_band_centre_of_the_bonded_atoms_when_clean_eV": -2.1, "largest_move_of_a_slab_atom_Å": 0.16, "wavenumbers_cm-1": "289 360 412 424 539 1031", "poses_and_their_eV_above_it_on_the_structures_mesh": [["B to 3 Ir; N to 2 Ir", 0.0], ["B to 4 Ir; N to 3 Ir", 0.54]], "structure_Å": "B1 0.00 0.00 0.21; N2 -0.79 -0.97 0.93; Ir(s) 1.02 -1.01 -1.41; Ir(s) -1.19 0.80 -1.41; Ir(s) 1.27 1.56 -0.57; Ir(s) -2.60 -0.96 0.08; Ir(s) -0.42 -2.74 0.08"}, "run_times": ["a search for a fragment's poses with the learned potential PET-MAD (74 atoms): 84 s on 16 vCPUs (AMD EPYC).", "relaxations with a learned potential, and not DFT (74 atoms): 2 s on one shared H100.", "rev-vdW-DF2 relaxation of a slab, 4 runs (72 to 74 atoms): 37 to 119 s each on 16 vCPUs (AMD EPYC, Intel Xeon).", "rev-vdW-DF2 single point on a slab, with a search for lower electronic states, 3 runs (72 to 74 atoms): 26 to 370 s each on 16 vCPUs (AMD EPYC).", "r²SCAN+rVV10 single point on a slab, with a search for lower electronic states, 2 runs (72 to 74 atoms): 165 to 194 s each on 16 vCPUs (AMD EPYC).", "optB88-vdW single point on a slab, with a search for lower electronic states, 2 runs (72 to 74 atoms): 40 to 110 s each on 16 vCPUs (AMD EPYC, Intel Xeon).", "RPBE single point on a slab, with a search for lower electronic states, 2 runs (72 to 74 atoms): 47 to 85 s each on 16 vCPUs (AMD EPYC).", "rev-vdW-DF2 force constants of an adsorbate by finite differences in the DFT code (74 atoms): 196 s on 16 vCPUs (AMD EPYC)."]}